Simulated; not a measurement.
{"formula": "K2MoBr5Cl", "space_group": "C2", "property": "phonon spectrum", "method": {"name": "harmonic phonons by finite displacements in r²SCAN+U+rVV10", "program": "Our DFT code for the forces and phonopy 4.13 for the interpolation, with our own scripts for the force constants and sums", "known_error": "In our tests of r²SCAN, 11 of 136 crystals with a measured structure had an imaginary mode, and in 7 crystals whose lowest mode was at 20i to 73i cm⁻¹, VASP's lay within 9 cm⁻¹ of it."}, "notes": ["The force constants are from frozen waves at 6 distinct wavevectors, on a superlattice that is at least 14 Å across.", "The LO–TO splitting is from Born charges and ε∞ found by perturbation theory in our DFT code with PBEsol+U, on the crystal as relaxed in PBEsol+U, with a U of 4.38 eV on Mo, so the longitudinal modes and the highest frequency are less sure than the rest.", "The optical frequencies at Γ are without the shift of the longitudinal modes.", "The zone's boundary is listed only where a wave doubles the cell.", "The dispersion's lines are in the reciprocal axes of the conventional cell, and run from Γ up to the wave that doubles the primitive cell. A point with * is interpolated, which is least sure for the lowest branches, and can make a real mode imaginary. At ζ = 0 the longitudinal modes have their shift for that direction.", "A negative frequency is an imaginary one.", "Wavevectors q are in the reciprocal axes of the conventional cell. After ≡ comes the shortest equivalent one.", "The remaining notes are on the crystal's structure and ground state.", "r²SCAN+U+rVV10 can choose the wrong magnetic order, or give one to a crystal that really has none.", "With a U, an order of the d orbitals can distort a crystal far more than it really does."], "caution": "Some of these results are doubtful; see the notes after them.", "structure": {"cell": {"a": 10.021, "b": 10.08, "c": 7.319, "beta": 132.89}, "sites": [["K", "2a", 0, 0, 0], ["K", "2a", 0, 0.4893, 0], ["Mo", "2b", 0, 0.7472, 0.5], ["Br", "2b", 0, 0.4959, 0.5], ["Br", "4c", 0.2131, 0.7459, 0.9805], ["Br", "4c", 0.2239, 0.2424, 0.4505], ["Cl", "2b", 0, 0.9826, 0.5]], "relaxed_in": "r²SCAN+U+rVV10 (U = 2.7 eV on Mo)", "starting_structure": "a calculated one from the Alexandria database"}, "values": {"has_imaginary_modes": true, "most_imaginary_frequency_cm-1": -37, "most_imaginary_at": "Γ", "highest_frequency_cm-1": 339, "optical_frequencies_at_gamma_cm-1": [-37, -23, 29, 50, 58, 66, 68, 70, 76, 79, 82, 84, 110, 114, 118, 122, 135, 137, 166, 175, 226, 242, 246, 318], "highest_longitudinal_frequency_at_gamma_cm-1": 339, "frequencies_at_zone_boundary_cm-1": {"q = (0, 0, 1/2)": [-36, 28, 37, 40, 43, 48, 55, 61, 62, 68, 77, 84, 85, 89, 96, 101, 106, 115, 118, 131, 137, 170, 180, 224, 242, 245, 317], "q = (1, 0, 1/2)": [-19, 30, 39, 43, 53, 54, 57, 64, 71, 72, 77, 83, 84, 89, 95, 101, 111, 114, 118, 128, 135, 174, 190, 224, 245, 247, 322], "q = (1/2, 1/2, 1/2)": [12, 21, 24, 28, 35, 47, 57, 59, 66, 73, 73, 78, 83, 93, 97, 104, 111, 113, 122, 131, 135, 173, 183, 220, 237, 255, 326], "q = (1, 0, 0) ≡ (0, 1, 0)": [14, 23, 34, 40, 43, 50, 59, 62, 66, 69, 74, 83, 87, 93, 106, 106, 112, 113, 116, 129, 133, 169, 194, 225, 245, 248, 322], "q = (1/2, 1/2, 0)": [15, 20, 23, 31, 41, 45, 57, 60, 67, 71, 75, 78, 85, 93, 97, 103, 109, 110, 122, 133, 136, 174, 182, 221, 236, 254, 326]}, "dispersion_cm-1": {"(ζ, 0, 0)": {"ζ = 0": [-36, -23, 0, 0, 0, 29, 56, 62, 68, 69, 76, 79, 80, 84, 86, 110, 114, 122, 123, 137, 137, 166, 175, 226, 246, 266, 318], "ζ = 1/2*": [14, 24, 26, 36, 40, 49, 54, 62, 66, 69, 74, 79, 85, 86, 97, 103, 110, 117, 119, 133, 135, 174, 182, 222, 237, 260, 320], "ζ = 1": [14, 23, 34, 40, 43, 50, 59, 62, 66, 69, 74, 83, 87, 93, 106, 106, 112, 113, 116, 129, 133, 169, 194, 225, 245, 248, 322]}, "(0, ζ, 0)": {"ζ = 0": [-37, -23, 0, 0, 0, 29, 50, 58, 66, 70, 70, 76, 79, 82, 95, 110, 114, 118, 130, 135, 137, 167, 177, 231, 243, 246, 339], "ζ = 1/2*": [-12, 15, 20, 25, 29, 44, 54, 61, 62, 66, 72, 81, 86, 88, 101, 109, 110, 116, 125, 132, 136, 168, 184, 229, 245, 246, 331], "ζ = 1": [14, 23, 34, 40, 43, 50, 59, 62, 66, 69, 74, 83, 87, 93, 106, 106, 112, 113, 116, 129, 133, 169, 194, 225, 245, 248, 322]}, "(0, 0, ζ)": {"ζ = 0": [-37, -22, 0, 0, 0, 29, 52, 66, 66, 68, 76, 79, 81, 84, 91, 110, 114, 118, 122, 135, 137, 166, 175, 226, 243, 261, 318], "ζ = 1/4*": [-36, 21, 23, 24, 37, 40, 51, 59, 66, 68, 74, 81, 85, 88, 93, 106, 110, 117, 120, 133, 136, 169, 178, 224, 242, 254, 318], "ζ = 1/2": [-36, 28, 37, 40, 43, 48, 55, 61, 62, 68, 77, 84, 85, 89, 96, 101, 106, 115, 118, 131, 137, 170, 180, 224, 242, 245, 317]}}, "density_of_states": {"bin_width_cm-1": 20, "percent_of_modes": [3, 12, 11, 14, 12, 13, 10, 0, 5, 3, 0, 5, 6, 0, 0, 0, 3], "percent_imaginary": 1.9}, "mean_frequency_cm-1": null, "zero_point_energy_meV_per_atom": null, "vibrational_entropy_J_per_K_mol_atoms": null, "isochoric_heat_capacity_J_per_K_mol_atoms": null}, "ground_state": {"method": "r²SCAN+U+rVV10", "program": "our DFT code", "energy_above_hull_meV_per_atom": 19, "magnetic_order": "antiferromagnetic"}, "notes_on_the_results": {"notes": ["There are imaginary modes at 3 of the 6 wavevectors that were calculated. The lowest calculated mode is 37i cm⁻¹ at Γ. It has 74% of its kinetic energy on Br and 19% on Cl. Cl moves furthest. So the crystal would distort at 0 K, unless zero-point motion prevents it. Heat can make such a structure stable, which harmonic phonons can't show.", "The sums over the modes don't count as values, since they need every mode to be real. With every imaginary mode, which is 1.9% of all, taken as a real one of the same size, the sums over the zone give a mean frequency of 110 cm⁻¹, a zero-point energy of 20.5 meV per atom, and at 298 K an entropy of 47.5 and a heat capacity of 24.1 J/(K·mol of atoms). The lowest gap in the spectrum runs from 138 to 166 cm⁻¹.", "The forces are those of its calculated antiferromagnetic order at 0 K.", "Its d or f orbitals are ordered, and how its modes split depends on which of their states the search found.", "The remaining notes are on the crystal's structure and ground state.", "The crystal's relaxation began in space group I4mm with 9 atoms in the primitive cell, and didn't keep that symmetry.", "The gap in r²SCAN+U+rVV10 may be too narrow, but a U on Mo or W can also open a gap in a crystal that is really a metal."]}, "run_times": {"this_property": ["Our DFT code, r²SCAN+U+rVV10 single point, 131 runs (spin-polarised): from 47 s (18 atoms, 108 k-points) to 6.9 min (36 atoms, 54 k-points) on 16 vCPUs, summing to 4.7 h.", "Our DFT code, PBEsol+U single point, 4 runs (18 atoms, spin-polarised): from 19 s (16 k-points, light settings) to 36 s (24 k-points) on 4 vCPUs (Intel Xeon), summing to 97 s.", "Our DFT code, PBEsol+U single point, 2 runs (18 atoms, spin-polarised): 16 s (72 k-points) and 35 s (128 k-points) on 16 vCPUs (Intel Xeon).", "Our DFT code, PBEsol+U search for the lowest filling of the orbitals, 2 runs (18 atoms, 4 k-points, spin-polarised, light settings): 33 to 99 s each on 4 vCPUs (Intel Xeon).", "Our DFT code, PBEsol+U relaxation (18 atoms, 32 k-points, spin-polarised, 6 steps): 23 s on 16 vCPUs (Intel Xeon).", "Our DFT code, PBEsol+U single point with band energies, 2 runs (18 atoms, 72 k-points, spin-polarised): 28 s (bands at 21 k-points) and 74 s (bands at 88 k-points) on 16 vCPUs (Intel Xeon).", "Our DFT code, PBEsol+U DFPT permittivity and Born charges with their ground state (18 atoms, 72 k-points, 288-point k-mesh for the field's response in a reduced basis, spin-polarised): 13 min on 16 vCPUs (Intel Xeon).", "phonopy, phonon spectrum and thermal properties from given force constants (9 atoms): 3 s on 4 vCPUs (Intel Xeon).", "phonopy, phonon density of states from given force constants (9 atoms): 2 s on 4 vCPUs (Intel Xeon).", "phonopy, phonon dispersion from given force constants (9 atoms): 1 s on 4 vCPUs (Intel Xeon).", "Together these used 79 vCPU-hours."]}}